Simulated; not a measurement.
{"formula": "CsCuS4", "space_group": "P2_12_12_1", "property": "piezoelectric response", "method": {"name": "r²SCAN+rVV10, from the Berry phases and stresses of strained cells, the Born charges and the vibrations at Γ, at 0 K, with the response to a field in r²SCAN", "program": "dft", "known_error": "In our tests of r²SCAN on three crystals like wurtzite, d₃₃ was 2 to 20% from the measured one, and a soft crystal's coefficients, or those whose electrons' and atoms' parts largely cancel, can be much further off."}, "notes": ["The coefficients are the independent ones of one domain, in Voigt's notation, with x along a and y in the plane of a and b. e is for a held strain, and d for a free crystal. Both change sign in the inverted crystal.", "The remaining notes are on the crystal's structure and ground state.", "r²SCAN+rVV10 puts Cu's and Ag's filled d levels too high, so such a compound's gap is typically 0.6 to 1.1 eV too narrow, and can close."], "structure": {"cell": {"a": 5.208, "b": 8.713, "c": 13.472}, "sites": [["Cs", "4a", 0.1633, 0.0713, 0.3353], ["Cu", "4a", 0.0338, 0.1423, 0.0623], ["S", "4a", 0.0682, 0.568, 0.9239], ["S", "4a", 0.1212, 0.706, 0.5926], ["S", "4a", 0.1506, 0.3597, 0.8486], ["S", "4a", 0.1818, 0.9007, 0.0963]], "relaxed_in": "r²SCAN+rVV10", "starting_structure": "a measured one from the Crystallography Open Database"}, "values": {"largest_longitudinal_e_C_per_m2": 0.07, "largest_longitudinal_d_pC_per_N": 3.7, "largest_shear_d_pC_per_N": 11.8, "size_of_hydrostatic_d_pC_per_N": 0.0, "largest_longitudinal_g_mV_m_per_N": 60.2, "largest_thickness_coupling_k2_percent": 0.3, "largest_shear_thickness_coupling_k2_percent": 1.2, "largest_clamped_film_e31f_C_per_m2": 0.15, "largest_harvesting_figure_GPa": 0.38, "e_C_per_m2": {"e14": -0.03, "e25": -0.13, "e36": -0.02}, "d_pC_per_N": {"d14": -5.7, "d25": -11.8, "d36": -1.4}, "elastic_constants_GPa": {"C11": 87.0, "C12": 10.3, "C13": 7.3, "C22": 29.7, "C23": 9.7, "C33": 32.7, "C44": 5.7, "C55": 11.2, "C66": 11.8}}, "ground_state": {"method": "r²SCAN+rVV10", "program": "dft", "energy_above_hull_meV_per_atom": 5, "magnetic_order": "none"}, "notes_on_the_results": {"notes": ["The longitudinal e is largest in size along (x, y, z) = (0.58, 0.58, 0.58), at −0.07 C/m². Of that, −0.08 comes from the electrons with the atoms held, and +0.01 from the atoms' shifts.", "A plate's most nearly longitudinal thickness vibration has a coupling k² of up to 0.3%, with the plate's normal along (x, y, z) = (0.40, 0.63, 0.67). Along it, the static permittivity with the cell held is 6.4, and the stiffness against stretching is 29 GPa. A shear thickness vibration's k² is up to 1.2%, with the normal along (x, y, z) = (0.62, 0.79, 0.00). Its motion is along (x, y, z) = (0.00, 0.00, 1.00), with an e of 0.08 C/m² in size and a stiffness at zero field of 7.8 GPa. The static permittivity along that normal is 7.4.", "In a film that its substrate holds in the plane, the transverse coefficient e₃₁,f, which is the charge on its faces for a stretch in the plane, is up to 0.15 C/m² in size, with the film's normal along (x, y, z) = (0.28, 0.87, 0.41). With that normal, e₃₁,f is +0.15 C/m² for a stretch along (x, y, z) = (0.76, 0.06, −0.65), against −0.04 for one across that. Of the +0.15, +0.12 comes from the electrons with the atoms held, and +0.03 from the atoms' shifts. The harvesting figure e₃₁,f²/ε is up to 0.38 GPa, with the normal along (x, y, z) = (0.27, 0.86, 0.43), where the film's relative permittivity is 6.6.", "In size, the largest longitudinal d is 3.7 pC/N, along (x, y, z) = (0.58, 0.58, 0.58). The largest voltage coefficient g of a plate with electrodes on its faces, which is d over the free crystal's permittivity, both along its normal, is 60.2 mV m/N, along (x, y, z) = (0.53, 0.58, 0.62). The largest shear coefficient of any cut is 11.8 pC/N in size, with the field along b, and the shear in the plane normal to the field. The crystal isn't polar, so an equal pressure on all sides gives no polarisation."]}, "run_times": {"this_property": ["r²SCAN+rVV10 finite-difference Γ-point phonons with their ground state (24 atoms, 30 k-points): 5.9 min on 16 vCPUs (Intel Xeon).", "r²SCAN DFPT permittivity and Born charges with their ground state (24 atoms, 30 k-points, further k-points of its own for the field's response): 71 s on 16 vCPUs (AMD EPYC).", "r²SCAN+rVV10 single point with Berry-phase polarisation, 7 runs (24 atoms, 84 k-points): 20 to 48 s each on 16 vCPUs (Intel Xeon), summing to 3.4 min.", "Together these used 2.8 vCPU-hours."]}}